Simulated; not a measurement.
{"formula": "Zn4MnS5", "space_group": "P3m1", "property": "relaxed structure and formation energy", "method": {"name": "r²SCAN", "program": "dft", "known_error": "On compounds other than oxides and halides in our tests, it missed measured formation enthalpies by 0.06 eV per atom and volumes by 1.6% on average. Its competing phases and elements may have used any of our builds. Put on one zero, their energies agreed within 0.13 meV per atom in nine of ten, but about one magnetic run in fifty ended in another state."}, "notes": ["A learned potential took the relaxation's first steps, and DFT finished it. No distortion of lower symmetry was looked for, except any that an order of spins or orbitals brings, so the crystal may be unstable against one.", "The hull is built from a list of measured and predicted phases of these elements, in the same method. Most of those were relaxed by a learned potential and then loosely by DFT, which in a few left the potential's cell as it was.", "In our tests the cohesive energies of 22 transition metals missed by 0.4 eV per atom on average, and a compound carries its elements' errors in proportion.", "A label such as Zn1 counts that element's sites, in the structure's order.", "The formation energy is relative to hcp Zn, antiferromagnetic δ-Mn (lower in r²SCAN than its usual form) and orthorhombic S₈.", "The relaxed crystal is itself among the listed phases, one from the Materials Project.", "A non-collinear magnetic order, of which none was calculated, may be lower.", "Its gap is called direct or indirect in the zone of the magnetic cell, which is twice as large as the crystal's primitive cell and folds its bands.", "r²SCAN can choose the wrong magnetic order, or give one to a crystal that really has none."], "caution": "Some of these results are doubtful; see the notes after them.", "values": {"formation_energy_eV_per_atom": -1.0, "energy_above_hull_meV_per_atom": 9, "cohesive_energy_eV_per_atom": 3.39, "band_gap_eV": 2.21, "gap_is_direct": true, "least_direct_gap_eV": 2.21, "density_g_per_cm3": 3.97, "volume_Å3_per_atom": 19.95, "magnetic_order": "antiferromagnetic", "kind_of_order_is_decided_in_this_method": true, "net_moment_μB_per_formula_unit": 0.0, "dimensions_of_bonding": 3, "is_polar": true, "nearest_neighbours_Å": {"Zn–S": 2.34, "Mn–S": 2.38}, "neighbours": {"Zn1, Zn2, Zn3, Zn4, Zn5, Zn6, Zn7 and Zn8": "4 S at 2.34 Å [ZnS₄ tetrahedron]", "Mn1 and Mn2": "4 S at 2.38 to 2.41 Å [MnS₄ tetrahedron]", "S1, S2, S3, S6, S7 and S8": "4 Zn at 2.34 Å", "S4 and S5": "1 Zn at 2.34 Å and 3 Mn at 2.38 Å", "S9 and S10": "3 Zn at 2.34 Å and 1 Mn at 2.41 Å"}, "shortest_distances_of_other_pairs_Å": {"Zn–Zn": 3.82, "Mn–Mn": 3.82, "Zn–Mn": 3.89}, "lowest_mixture_of_other_formulas": [{"formula": "ZnS", "space_group": "F-43m", "share_of_atoms": 0.8, "formation_energy_eV_per_atom": -0.982, "structure_is_from": "the Materials Project"}, {"formula": "MnS", "space_group": "F-43m", "share_of_atoms": 0.2, "formation_energy_eV_per_atom": -1.12, "structure_is_from": "the Materials Project"}], "energy_above_that_mixture_meV_per_atom": 9}, "structure": {"cell": {"a": 3.822, "c": 31.553}, "sites": [["Zn", "1a", 0, 0, 0], ["Zn", "1a", 0, 0, 0.1974], ["Zn", "1a", 0, 0, 0.3948], ["Zn", "1a", 0, 0, 0.5922], ["Zn", "1a", 0, 0, 0.7961], ["Zn", "1b", "1/3", "2/3", 0.0987], ["Zn", "1b", "1/3", "2/3", 0.2961], ["Zn", "1b", "1/3", "2/3", 0.4936], ["Mn", "1b", "1/3", "2/3", 0.6946], ["Mn", "1b", "1/3", "2/3", 0.8984], ["S", "1a", 0, 0, 0.0741], ["S", "1a", 0, 0, 0.2715], ["S", "1a", 0, 0, 0.469], ["S", "1a", 0, 0, 0.6663], ["S", "1a", 0, 0, 0.8702], ["S", "1b", "1/3", "2/3", 0.1728], ["S", "1b", "1/3", "2/3", 0.3702], ["S", "1b", "1/3", "2/3", 0.5677], ["S", "1b", "1/3", "2/3", 0.7711], ["S", "1b", "1/3", "2/3", 0.975]], "relaxed_in": "r²SCAN", "before_relaxation": {"source": "a calculated one from the Materials Project", "space_group": "P3m1", "cell": {"a": 3.875, "c": 31.709}, "sites": [["Zn", "1a", 0, 0, 0], ["Zn", "1a", 0, 0, 0.1998], ["Zn", "1a", 0, 0, 0.3998], ["Zn", "1a", 0, 0, 0.5996], ["Zn", "1a", 0, 0, 0.7998], ["Zn", "1b", "1/3", "2/3", 0.0998], ["Zn", "1b", "1/3", "2/3", 0.2998], ["Zn", "1b", "1/3", "2/3", 0.4998], ["Mn", "1b", "1/3", "2/3", 0.7], ["Mn", "1b", "1/3", "2/3", 0.9], ["S", "1a", 0, 0, 0.0747], ["S", "1a", 0, 0, 0.2747], ["S", "1a", 0, 0, 0.4747], ["S", "1a", 0, 0, 0.6736], ["S", "1a", 0, 0, 0.8737], ["S", "1b", "1/3", "2/3", 0.1747], ["S", "1b", "1/3", "2/3", 0.3747], ["S", "1b", "1/3", "2/3", 0.5746], ["S", "1b", "1/3", "2/3", 0.7754], ["S", "1b", "1/3", "2/3", 0.9754]]}}, "notes_on_the_results": {"notes": ["Through its 4 S, each Zn shares corners with 6 to 12 Zn (Zn–S–Zn 109 to 110°) and 0 to 6 Mn. Through its 4 S, each Mn shares corners with 6 Zn and 6 Mn (Mn–S–Mn 107°).", "The MnS in the mixture lies 45 meV per atom below its usual form, which is in space group Fm-3m (COD 9008675).", "Another structure of this formula, one built by analogy with a form of Zn₄MnSe₅, in space group Cm, is level with the crystal, and has nearly the same volume.", "In its magnetic order, a distortion strains the crystal by up to 0.2% and shifts atoms by up to 0.02 Å, which is averaged out in the structure that is given. Before that averaging, Mn2 has 4 S (1 at 2.36, 2 at 2.39 and 1 at 2.41 Å); Mn1 has 4 S (1 at 2.36, 2 at 2.39 and 1 at 2.41 Å).", "Without a U, the gap in r²SCAN of a compound with moments on an open d shell can be several times too narrow."]}, "run_times": {"relaxation_and_ground_state": ["r²SCAN single point, 4 runs (20 atoms, spin-polarised): from 19 s (36 k-points, light settings) to 25 s (48 k-points, light settings) on 4 vCPUs (AMD EPYC), summing to 86 s.", "r²SCAN single point, 12 runs (spin-polarised): from 13 s (20 atoms, 72 k-points, light settings) to 66 s (40 atoms, 48 k-points) on 16 vCPUs (AMD EPYC), summing to 5.5 min.", "r²SCAN relaxation, 2 runs (spin-polarised): 21 s (20 atoms, 36 k-points, 4 steps) and 55 s (40 atoms, 18 k-points, 5 steps) on 16 vCPUs (AMD EPYC).", "r²SCAN single point with band energies, 2 runs (40 atoms, 48 k-points, spin-polarised): 70 s (bands at 19 k-points) and 1.7 min (bands at 37 k-points) on 16 vCPUs (AMD EPYC).", "Together these used 2.7 vCPU-hours."]}}